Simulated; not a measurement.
{"formula": "Na2CaP2S6·8H2O", "space_group": "C2/c", "property": "point defect", "of": {"defect": "H vacancy", "site": ["H", "8f", 0.145, 0.5026, 0.7994]}, "method": {"name": "DD-RSH-CAM supercell at one k-point, with the atoms held where r²SCAN+rVV10 left them after a search in PBEsol, and corrected for its size", "program": "VASP 6.6.1, with our DFT code for the band gap and the permittivities, and pydefect 0.10.1 for the correction"}, "notes": ["Charges from +3 to −1 were calculated, in a supercell of 70 atoms whose images lie 8.6 Å apart. There, at one mean-value k-point, away from Γ, VASP relaxed twelve defect structures with PBEsol, and then, with r²SCAN+rVV10, the best at each charge that the defect held. A relaxation stops, often at its first step in the second functional, once it is predicted to gain under 4 meV more in the first or 8 meV in the second, and that gain is counted. One that runs out of steps may have up to 50 meV left. The size correction (after Kumagai and Oba) uses a static permittivity of 5.4 to 5.9 by axis. Of three sites it is on the one that is lowest at a charge of +1, by 0.28 and 0.30 eV in PBEsol. Its other charges were started only there, and on another site its levels may differ. Of the eight sites that H has, only three were calculated.", "Only the nearest neighbours are listed, so longer bonds may be left out.", "In our tests on nine oxides of Zn, Cd or main-group metals, DD-RSH-CAM's gap was always wider than the measured one, by 0.7 eV on average. So this gap may be too wide, and levels may lie nearer one edge or both than is given.", "The remaining notes are on the crystal's structure and ground state.", "The gap in r²SCAN+rVV10 is typically 20 to 30% too narrow, by our tests."], "caution": "Some of these results are doubtful; see the notes after them.", "values": {"host_band_gap_eV": 6.01, "stable_charges": [1, -1], "transition_levels": [{"charges": "+1/-1", "above_valence_band_eV": 2.57, "below_conduction_band_eV": 3.44}]}, "structure": {"cell": {"a": 14.459, "b": 9.22, "c": 14.057, "beta": 115.59}, "sites": [["Na", "4c", 0.25, 0.25, 0], ["Na", "4e", 0, 0.1712, 0.25], ["Ca", "4e", 0, 0.7468, 0.25], ["H", "8f", 0.0384, 0.3098, 0.9726], ["H", "8f", 0.0535, 0.0218, 0.9197], ["H", "8f", 0.065, 0.0359, 0.6279], ["H", "8f", 0.0838, 0.4404, 0.9403], ["H", "8f", 0.145, 0.5026, 0.7994], ["H", "8f", 0.1375, 0.4378, 0.6971], ["H", "8f", 0.199, 0.0685, 0.8273], ["H", "8f", 0.2173, 0.215, 0.7826], ["P", "8f", 0.1999, 0.2368, 0.5426], ["O", "8f", 0.0074, 0.0422, 0.6469], ["O", "8f", 0.0818, 0.3335, 0.937], ["O", "8f", 0.0952, 0.4597, 0.7338], ["O", "8f", 0.1831, 0.1727, 0.8232], ["S", "8f", 0.0642, 0.326, 0.4471], ["S", "8f", 0.1885, 0.0209, 0.5653], ["S", "8f", 0.2222, 0.1633, 0.316]], "relaxed_in": "r²SCAN+rVV10", "starting_structure": "a measured one from the Crystallography Open Database"}, "ground_state": {"method": "r²SCAN+rVV10", "program": "our DFT code", "energy_above_hull_meV_per_atom": 12, "magnetic_order": "none"}, "notes_on_the_results": {"notes": ["VASP then ran DD-RSH-CAM on three of the defect's structures and on the perfect cell, with the atoms held. Those are the states that were stable in r²SCAN or might become so, and the hybrid hasn't tested any other charge. The valence-band top is the perfect cell's highest level, moved by r²SCAN's step from its k-point to the true top, and the gap of 6.0 eV is DD-RSH-CAM's by our DFT code. DD-RSH-CAM's share of exact exchange falls from 100% at short range to 31% at long range, which is the inverse of the crystal's electronic permittivity, and is half way between at 0.4 Å.", "As the Fermi level rises through the gap, the defect's charge goes from +1 to −1. (+1/−1) lies 2.57 eV above the valence-band top and 3.44 eV below the conduction-band bottom. It takes more than one electron at once (negative U), and there the charge 0 lies 0.45 eV higher.", "Counting from the valence-band top, the study from r²SCAN+rVV10's energies, in HSE06's gap of 4.5 eV, has (+1/−1) at 1.50 eV. That puts (+1/−1) 2.97 eV below HSE06's conduction-band bottom.", "At a charge of +1, its nearest O (at first 0.98 Å away) moves about 0.75 Å inwards, and one O and one S have formed a bond of 1.66 Å. At a charge of −1, one H atom nearby moves 1.6 Å, to lie between two empty sites, and then has 1 O at 1.02 Å.", "At a charge of −1, DD-RSH-CAM leaves a force of 1.4 eV/Å, net of any in the perfect cell, on an atom, so that state might gain up to some tenths of an eV by relaxing."], "on_the_method": {"known_error": "This sort of defect wasn't checked systematically, but donors' levels deeper than 0.1 eV were 0.4 eV from measured ones on average, and anion vacancies' 0.2 eV."}}, "run_times": {"this_property": ["Our DFT code, r²SCAN DFPT permittivity and Born charges with their ground state (70 atoms, 15 k-points, further k-points of its own for the field's response): 40 s on 16 vCPUs (Intel Xeon).", "Our DFT code, RPA@r²SCAN dielectric matrix at one q-point with its ground state (70 atoms, 1 k-point, 3,525 empty bands, 100 eV screening cutoff): 2.9 min on 16 vCPUs (Intel Xeon).", "Our DFT code, DD-RSH-CAM single point (70 atoms, 9 k-points): 3.1 min on 32 vCPUs (Intel Xeon).", "Our DFT code, DD-RSH-CAM's screened stand-in single point with band energies (70 atoms, 9 k-points, bands at 4 k-points): 4.8 min on 32 vCPUs (Intel Xeon).", "Our DFT code, r²SCAN single point, 2 runs (70 atoms): 6 s (15 k-points) and 23 s (63 k-points) on 16 vCPUs (AMD EPYC).", "Our DFT code, r²SCAN single point with band energies, 4 runs (70 atoms): from 25 s (15 k-points, bands at 30 k-points) to 36 s (15 k-points, bands at 59 k-points) on 16 vCPUs, summing to 1.9 min.", "Our DFT code, HSE06 single point with band energies (70 atoms, 9 k-points, bands at 4 k-points): 3.7 min on 32 vCPUs (Intel Xeon).", "Our DFT code, r²SCAN DFPT Γ-point phonons, permittivity and Born charges with their ground state (70 atoms, 15 k-points, further k-points of its own for the field's response): 3.0 min on 16 vCPUs (Intel Xeon).", "pydefect, finite-size charge corrections, 17 runs: 1 to 3 s each on 4 vCPUs, summing to 42 s.", "Its runs, timed or not, include those on the perfect crystal, and the semilocal search for the defect's structures."]}}